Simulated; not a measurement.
{"formula": "Na3FeO3", "space_group": "Cc", "property": "effective masses", "method": {"name": "r²SCAN+U without spin–orbit coupling or phonons, as the bare bands' conductivity masses, averaged over each edge's carriers at 300 K", "program": "The DFT code and BoltzTraP2 26.3.1"}, "notes": ["A carrier's mass is the harmonic mean over directions.", "The distance to the next band is the least at one k-point, among the states within 0.1 eV of the edge.", "A density-of-states mass is that of one band with both spins which would hold as many carriers.", "The moments are held in their order, which a real crystal may have lost at 300 K. Another order, even of nearly the same energy, can halve or double a heavy mass.", "Values are capped at 50 mₑ. A heavier mass is only rough, and the interpolation's noise can make it far too light.", "These masses can depend strongly on the U, and with the same U two codes differed by a quarter in one of our tests. Real carriers in such a crystal may hop as small polarons, which are left out.", "Coordinates of k are in the reciprocal axes of the conventional cell.", "The remaining notes are on the crystal's structure and ground state.", "A real form can lie above another if it is made at high pressure or temperature. DFT can also misrank two forms, as r²SCAN puts rutile above anatase, and hcp Co above bcc.", "In our tests on oxides, the gap in r²SCAN with a U missed measured ones by 0.5 eV on average, and was about as often too wide as too narrow.", "r²SCAN+U can choose the wrong magnetic order, or give one to a crystal that really has none."], "caution": "Some of these results are doubtful; see the notes after them.", "values": {"electron_mass_mₑ": 0.58, "electron_masses_by_direction_mₑ": {"at 25° from the normal to the ab plane": 0.55, "along b": 0.59, "at 7° from [10−1]": 0.6}, "electron_density_of_states_mass_mₑ": 0.49, "effective_density_of_conduction_states_at_300_K_per_cm3": 8.6e+18, "conduction_bottom_at": "Γ", "distance_to_the_next_conduction_band_of_its_spin_eV": 0.58, "distance_to_the_conduction_bottom_of_the_other_spin_eV": 0.01, "hole_mass_mₑ": 37, "hole_masses_by_direction_mₑ": {"along b": 26, "at 7° from c": 32, "at 7° from the normal to the bc plane": "over 50"}, "hole_density_of_states_mass_mₑ": 13, "effective_density_of_valence_states_at_300_K_per_cm3": 1.1e+21, "valence_top_at": "near k = (0, 0.67, 0)", "distance_to_the_next_valence_band_of_its_spin_eV": 0.0, "distance_to_the_valence_top_of_the_other_spin_eV": 0.12}, "structure": {"cell": {"a": 13.175, "b": 10.675, "c": 6.1, "beta": 116.8}, "sites": [["Na", "4a", 0, 0.0248, 0], ["Na", "4a", 0.0176, 0.4777, 0.4135], ["Na", "4a", 0.1231, 0.2899, 0.881], ["Na", "4a", 0.2524, 0.0444, 0.9303], ["Na", "4a", 0.2616, 0.4727, 0.6589], ["Na", "4a", 0.3627, 0.2361, 0.3667], ["Fe", "4a", 0.1334, 0.2383, 0.3487], ["Fe", "4a", 0.3881, 0.2632, 0.9256], ["O", "4a", 0.1417, 0.4022, 0.2495], ["O", "4a", 0.1804, 0.1258, 0.1767], ["O", "4a", 0.2339, 0.2315, 0.69], ["O", "4a", 0.3851, 0.3991, 0.1103], ["O", "4a", 0.438, 0.1236, 0.128], ["O", "4a", 0.4802, 0.3041, 0.7692]], "relaxed_in": "r²SCAN+U (U = 2.5 eV on Fe)", "starting_structure": "a measured one from the Crystallography Open Database"}, "ground_state": {"method": "r²SCAN+U", "program": "dft", "energy_above_hull_meV_per_atom": 7, "magnetic_order": "ferrimagnetic"}, "notes_on_the_results": {"notes": ["Holes, whose edge lies at a point near k = (0, 0.67, 0): 26.5 mₑ along b, 31.8 at 7° from c and 81 at 7° from the normal to the bc plane, with a harmonic mean of 36.8. Their density-of-states mass, that of one band with both spins which would hold as many carriers as all their valleys do, is 12.6 mₑ. At the edge's own wavevector, the next band of its spin lies 0.17 eV lower. Among the states within 0.1 eV of the edge, that vertical distance falls to zero. The other spin's edge lies about 0.12 eV lower.", "The remaining notes are on the crystal's structure and ground state.", "The crystal lies 7 meV per atom above another structure of this formula, a measured one (COD 1534968) in space group P2_1/c.", "Its opposed Fe moments are equal, as in an antiferromagnet, and it counts as ferrimagnetic only because no symmetry relates their sites."], "on_the_method": {"known_error": "We have no test on magnets or on bands as narrow as its holes', whose masses depend strongly on the functional and the U, and whose real carriers often hop as small polarons."}}, "run_times": {"this_property": ["r²SCAN+U single point with band energies, 6 runs (28 atoms, 144 k-points, spin-polarised): from 56 s (bands at 1 k-point) to 3.7 min (bands at 320 k-points) on 16 vCPUs (AMD EPYC), summing to 13 min.", "BoltzTraP2, band interpolation and Boltzmann transport (28 atoms, 11 bands, 264 irreducible k-points): 7 s on 4 vCPUs (AMD EPYC).", "Together these used 3.4 vCPU-hours."]}}